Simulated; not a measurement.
{"formula": "Nb6InAl", "space_group": "Pm-3", "property": "relaxed structure and formation energy", "method": {"name": "r²SCAN", "program": "dft", "known_error": "On alloys and other crystals with few anions or none in our tests, it missed measured formation enthalpies by 0.05 eV per atom and volumes by 1.5% on average. Its competing phases and elements may have used one too. Put on one zero, their energies agreed within 0.13 meV per atom in nine of ten, but about one magnetic run in fifty ended in another state."}, "notes": ["A learned potential took the relaxation's first steps, and DFT finished it. No distortion of lower symmetry was looked for, except any that an order of spins or orbitals brings, so the crystal may be unstable against one.", "The hull is built from a list of measured and predicted phases of these elements, in the same method. Most of those were relaxed by a learned potential and then loosely by DFT, which in a few left the potential's cell as it was.", "In our tests the cohesive energies of 22 transition metals missed by 0.4 eV per atom on average, and a compound carries its elements' errors in proportion.", "The states at the Fermi level are averaged over about 0.1 eV.", "The formation energy is relative to bcc Nb, tetragonal In and fcc Al.", "Our list of phases has no other structure of this formula, so none was compared."], "structure": {"cell": {"a": 5.245}, "sites": [["Nb", "6f", 0.2594, 0, 0.5], ["In", "1a", 0, 0, 0], ["Al", "1b", 0.5, 0.5, 0.5]], "relaxed_in": "r²SCAN", "before_relaxation": {"source": "a calculated one, made by putting other elements into a structure from the Materials Project or the Crystallography Open Database and relaxing it with the learned potential PET-OMat", "space_group": "Pm-3", "cell": {"a": 5.275}, "sites": [["Nb", "6f", 0.2585, 0, 0.5], ["In", "1a", 0, 0, 0], ["Al", "1b", 0.5, 0.5, 0.5]]}}, "values": {"formation_energy_eV_per_atom": -0.137, "energy_above_hull_meV_per_atom": 36, "cohesive_energy_eV_per_atom": 5.71, "band_gap_eV": 0.0, "states_at_fermi_level_per_eV_per_atom": 1.37, "unenhanced_sommerfeld_coefficient_mJ_per_K2_per_mol_of_atoms": 3.23, "density_g_per_cm3": 8.04, "volume_Å3_per_atom": 18.04, "magnetic_order": "none", "dimensions_of_bonding": 3, "is_polar": false, "nearest_neighbours_Å": {"Nb–Nb": 2.52, "Nb–Al": 2.91, "Nb–In": 2.95}, "neighbours": {"Nb": "10 Nb (1 at 2.52, 1 at 2.72 and 8 at 3.21 Å), 2 Al at 2.91 Å and 2 In at 2.95 Å", "In": "12 Nb at 2.95 Å [icosahedron]", "Al": "12 Nb at 2.91 Å [distorted icosahedron]"}, "lowest_mixture_of_other_formulas": [{"formula": "Nb3In", "space_group": "P4/mmm", "share_of_atoms": 0.5, "formation_energy_eV_per_atom": -0.085, "structure_is_from": "Alexandria"}, {"formula": "Nb2Al", "space_group": "P4_2/mnm", "share_of_atoms": 0.375, "formation_energy_eV_per_atom": -0.349, "structure_is_from": "the Materials Project"}, {"formula": "Nb", "share_of_atoms": 0.125}], "energy_above_that_mixture_meV_per_atom": 36}, "notes_on_the_results": {"notes": ["No lower state came from starting with parallel or opposed spins. The first, coarse run had moments, which died in the relaxation."]}, "run_times": {"relaxation_and_ground_state": ["The learned potential PET-MAD, first guess at the structure, which DFT may not use (8 atoms): 14 s on 4 vCPUs (Intel Xeon).", "r²SCAN single point, 9 runs (8 atoms): from 6 s (250 k-points, light settings) to 22 s (250 k-points, spin-polarised, light settings) on 4 vCPUs (AMD EPYC), summing to 1.8 min.", "r²SCAN single point, 3 runs (16 atoms, spin-polarised, light settings): from 8 s (5×5×5 k-mesh) to 16 s (128 k-points) on 16 vCPUs, summing to 32 s.", "r²SCAN relaxation, 2 runs (8 atoms, 250 k-points, spin-polarised): 13 s (6 steps) and 15 s (7 steps) on 16 vCPUs (AMD EPYC).", "r²SCAN single point with band energies (8 atoms, 432 k-points, bands at 100 k-points): 13 s on 4 vCPUs (AMD EPYC).", "Together these used 25 vCPU-minutes."]}}